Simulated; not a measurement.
{"formula": "ZnIn2GeN4", "space_group": "I-42m", "property": "effective masses", "method": {"name": "r²SCAN without spin–orbit coupling or phonons, as the bare bands' conductivity masses, averaged over each edge's carriers at 300 K", "program": "The DFT code and BoltzTraP2 26.3.1"}, "notes": ["A carrier's mass is the harmonic mean over directions.", "The distance to the next band is the least at one k-point, among the states within 0.1 eV of the edge."], "caution": "Some of these results are doubtful; see the notes after them.", "structure": {"cell": {"a": 4.774, "c": 9.396}, "sites": [["Zn", "2a", 0, 0, 0], ["In", "4d", 0, 0.5, 0.25], ["Ge", "2b", 0, 0, 0.5], ["N", "8i", 0.2318, 0.2318, 0.3896]], "relaxed_in": "r²SCAN", "starting_structure": "a calculated one from the Alexandria database"}, "values": {"electron_mass_mₑ": 0.1, "electron_masses_by_direction_mₑ": {"in the ab plane": 0.099, "along c": 0.11}, "electron_density_of_states_mass_mₑ": 0.097, "effective_density_of_conduction_states_at_300_K_per_cm3": 7.5e+17, "conduction_bottom_at": "Γ", "distance_to_the_next_conduction_band_eV": 2.92, "hole_mass_mₑ": 1.0, "hole_masses_by_direction_mₑ": {"in the ab plane": 1.1, "along c": 0.94}, "hole_density_of_states_mass_mₑ": 2.1, "effective_density_of_valence_states_at_300_K_per_cm3": 7.4e+19, "valence_top_at": "Γ", "distance_to_the_next_valence_band_eV": 0.0}, "ground_state": {"method": "r²SCAN", "program": "dft", "energy_above_hull_meV_per_atom": 47, "magnetic_order": "none"}, "notes_on_the_results": {"notes": ["Two bands meet at the valence top.", "The gap of these bands, 0.77 eV, is well under HSE06's with spin–orbit coupling, 1.54, so a light band's mass is probably too light.", "The remaining notes are on the crystal's structure and ground state.", "At its size, the gap in r²SCAN is typically 20 to 40% too narrow, by our tests, and can be under half the real one."], "on_the_method": {"known_error": "These bands' gap is far from HSE06's, which our tests don't cover, and a light band's mass can then be off by a factor of two or more."}}, "run_times": {"this_property": ["r²SCAN single point with band energies, 4 runs (8 atoms, 200 k-points): from 9 s (bands at 50 k-points) to 25 s (bands at 230 k-points) on 4 vCPUs (AMD EPYC), summing to 75 s.", "r²SCAN single point with band energies, 2 runs (8 atoms, 200 k-points, bands at 320 k-points): 7 to 11 s each on 16 vCPUs (AMD EPYC).", "BoltzTraP2, band interpolation and Boltzmann transport (8 atoms, 4 bands, 655 irreducible k-points): 23 s on 4 vCPUs (Intel Xeon).", "Together these used 11 vCPU-minutes."]}}